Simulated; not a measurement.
{"title": "A matched pair for the selective deposition of HfO₂: Hf(OtBu)₄, with no inhibitor, on Pt(111) and on HfO₂", "precursor": "Hf(OtBu)₄ [tetrakis(tert-butoxo)hafnium]", "series": ["Selective deposition: Hf(OtBu)₄ [tetrakis(tert-butoxo)hafnium], with no inhibitor, on two surfaces. The first is each member in turn, and the second is amorphous HfO₂ with 6.7 OH per nm²"], "method": "Plane-wave PAW DFT, on periodic slabs. Learned potentials quenched any glass and proposed the poses and paths, and r²SCAN+rVV10 refined the lowest, so it gives the structures, bond lengths and charges. The other functionals' energies are single points on those structures, with hybrids only where the slab has a gap. A lower pose or path may exist, and only a few sorts of first reaction were searched.", "known_errors": "Such calculations failed our test of whether they predict a measured selectivity. A kinetic rule, which we fixed beforehand, turned their energies into a call of growth on one surface, on the other, or with no selectivity. It was right for 22 of 50 published cases (44%), where always saying “no selectivity” is right for 25. Of the 25 selective cases it got 6 and had 3 backwards, and it called 9 of the other 25 selective. Where all the functionals agreed it was right for 19 of 38. On 24 further cases it got 11, as does that same guess. This tests the slabs, the energies and that rule together, and says nothing of any one energy's accuracy. The simpler comparisons of rates that are given here weren't tested themselves, and neither they nor the methods' agreement should be read as a forecast of whether or where a film grows. Each surface is one small, ideal patch, which is taken to stay as it is. A rate is that of the most reactive site that was found, however scarce, so a face with few such sites can seem as reactive as one with many. Steps, grain boundaries, dirt, later reactions, the precursor's decomposition in the gas and the growth of nuclei are left out, so a ratio of first steps' rates isn't a film's selectivity. This method's transition states missed our check against measurements: r²SCAN+rVV10 put 18 of 19, mostly of small molecules on silicon and metals, lower against the gas than experiments do, and was off by 0.38 eV on average (76% of their mean size, or 3.7 decades in a rate at 250 °C), and rev-vdW-DF2 by 0.30 eV (59%). A second check judged r²SCAN+rVV10's mean errors by pass marks that we fixed beforehand. Its measurements are mostly of small molecules, and its desorptions mostly of weakly bound ones, near 200 K. The 55 free-energy barriers to desorption from metals were 22% off, mostly too high, which passes, but is no better than guessing one value for all (rev-vdW-DF2 was 30% off, mostly too low, and misses). Without Au and Ag r²SCAN+rVV10's error is 32%, which would miss. The 31 on bare oxides and graphite were 18% off, which passes (rev-vdW-DF2 was 29% off, and misses). The 20 prefactors of desorption were 1.5 decades off, mostly too high, which only just passes, but is no better than guessing one value for all. The 16 free-energy barriers to a first reaction on metals were 26% off, mostly too low, which misses (rev-vdW-DF2 was 26% off, mostly too low, and misses). The 14 free-energy barriers to a layer's decomposition on metals were 51% off, mostly too high, which misses, and is no better than guessing one value for all (rev-vdW-DF2 was 50% off, and misses). The worst was four times too high, in a perfect layer that left its fragments no free site, and 3 more layers gave no value. The 10 chances that a precursor reacts at a collision were 4.2 decades off, too high in 8, which misses, and is no better than guessing one value for all (rev-vdW-DF2 was 4.0 decades off, too high in 8, and misses). About half of those references are our estimates from the dose that saturates a face, whereas the calculation is for its best site. The 12 chances that H₂ or CH₄ reacts at a collision with a metal were 1.6 decades off, too high in 12, which passes (rev-vdW-DF2 was 1.0 decades off, too high in 10, and passes). The 43 full layers' densities were 27% off, which misses. On metals the outcome was right for 42 of 43 molecules that react on heating, and 18 of 27 that leave whole, which misses. Another 5 of its slowest cases hadn't ended. No rate was checked for a precursor of Mo, Ru or Hf, on a native oxide, or for any precursor on a layer.", "definitions": "Energies are electronic ones, in eV, with no zero-point term. A binding energy, a top and a reaction energy count from the surface and the molecule apart, and are negative where they lie lower. A reaction's top is its highest saddle, or what stands in for one, and its products may lie higher still. Its barrier is that top above the whole molecule's bound state, as it's given. No barrier was searched between that state and the gas or a path's start, so the desorption barrier is taken as the binding's size. A reaction's values are those of the site where its path was followed, and its product may lie lower at another. A table of the fastest reaction's rates takes each method's own fastest at each temperature. A star marks what is bound to the surface, and ·H a molecule or ligand that has taken up a hydrogen.", "rates": {"about": "Rates are by transition-state theory, from each named method's energies on r²SCAN+rVV10's structures, with a value for each temperature. The spread is the range of the methods' logarithms. rev-vdW-DF2 and optB88-vdW are close kin, so their agreement shows little. Gases are ideal, with their translation, rigid rotation, symmetry number and spin. Calculated vibrations are r²SCAN+rVV10's harmonic ones, of the whole molecule and of the surface's light atoms that it engages. A small imaginary one counts as real, and any under 50 cm⁻¹ is raised to that. Estimated vibrations come from a rule of ours, which turns a gas's rigid motions into soft vibrations and is fitted to calculated ones, so their prefactors are only typical ones. On 919 calculated states, most of them outside that fit, it misses the free energy's thermal part by 12% on average (about 13-fold in a rate at 280 °C), and by far more with bulky ligands, so it's shifted to match a like calculated state where there is one. Every site is taken to cover 0.2 nm², to match the calculated one, to ignore its neighbours and to trap each molecule that strikes it while it's empty. Desorption follows from that by detailed balance. “At once” marks a constant over kT/h, about 10¹³ s⁻¹, where this theory fails and no spread is given. A reaction's rate is how fast an unreacted site is converted for good, if that were its only reaction. A product can fall back until its by-product leaves, or until a further step uses it up, which is assumed to take a second. Only the time that a site spends unreacted is counted, so a rate can exceed that step's. An H atom that splits off an arriving molecule on a metal is assumed not to return. The rate includes the wait for a molecule, so it can't exceed the collisions, and methods that all reach that limit may still differ on the barrier. Tunnelling, other conformers and a weakly bound molecule's free gliding are left out, so the spread isn't the whole error. These are single steps on an ideal face, and not rates of growth.", "celsius": [150, 250, 350], "pressures_Pa": {"precursor": 10}}, "surfaces": {"Pt(111)": {"is": "bare Pt(111)", "work_function_eV": {"r²SCAN+rVV10": 5.81}}, "HfO₂": {"is": "amorphous HfO₂ with 6.7 OH per nm²", "note": "This is one patch of 1.2 nm² of one glass, whose sites differ from each other and from other patches'.", "slab's_band_edges_from_the_vacuum_eV": {"r²SCAN+rVV10": {"highest_filled": -5.68, "lowest_empty": -1.39}, "HSE06-D3(BJ)": {"highest_filled": -6.37, "lowest_empty": -1.07}}}}, "precursor_on_the_clean_surfaces": {"Pt(111)": {"cell": "1.67 nm², 100 atoms before the gas, 3×3 k-points and 570 eV", "doubts": ["Some of these results are doubtful; see the notes after them."], "whole_molecule": {"held_by": "4 bonds between its Hf and the face's Pt and 2 bonds between its O and the face's Pt", "shortest_distances_Å": {"its Hf to the face's Pt": 2.85, "its O to the face's Pt": 2.13}, "its_most_stretched_bond": "Hf–O, by 13%", "bader_charge_of_the_bound_molecule_e": 0.34, "binding_energy_eV": {"r²SCAN+rVV10": -2.79, "rev-vdW-DF2": -1.93, "optB88-vdW": -2.3, "spread": "0.86 eV (31%)"}, "vibrations": "calculated", "desorption": {"log10_prefactor_per_second_at_250_C": 22.3, "log10_rate_constant_per_second": {"r²SCAN+rVV10": [-11.3, -4.8, -0.5], "rev-vdW-DF2": [-1.1, 3.4, 6.4], "optB88-vdW": [-5.5, -0.2, 3.4], "spread": [10.2, 8.2, 6.9]}}}, "fastest_reaction_by_r²SCAN+rVV10_at_250_C": {"equation": "Hf(OtBu)₄ → C₁₆H₃₅HfO₄* + H*, by C–H scission", "doubts": ["Some of these results are doubtful; see the notes after them."], "sort": "scission of one of its C–H bonds", "lengths_at_its_top_Å": {"C–H, parting": 1.53}, "bader_charge_of_the_gas's_atoms_at_its_end_e": 0.22, "barrier_eV": {"r²SCAN+rVV10": 0.67, "rev-vdW-DF2": 0.72, "optB88-vdW": 0.83, "spread": "0.16 eV (24%)"}, "top_eV": {"r²SCAN+rVV10": -2.12, "rev-vdW-DF2": -1.22, "optB88-vdW": -1.47, "spread": "0.90 eV (42%)"}, "reaction_energy_eV": {"r²SCAN+rVV10": -2.94, "rev-vdW-DF2": -1.96, "optB88-vdW": -2.23, "spread": "0.98 eV (33%)"}, "vibrations": "calculated", "log10_prefactor_per_second_at_250_C": 12.9, "notes_on_the_results": {"doubts": ["By r²SCAN+rVV10 at 250 °C its H could return within a second, so its rate holds only if that H is carried off."]}}, "log10_rate_of_the_fastest_reaction_per_site_per_second": {"r²SCAN+rVV10": [4.1, 4.0, 4.0], "rev-vdW-DF2": [4.1, 4.0, 4.0], "optB88-vdW": [3.8, 4.0, 4.0], "spread": [0.3, 0.0, 0.0]}, "other_reactions": [{"equation": "Hf(OtBu)₄ → Hf(OtBu)₃* + OtBu*", "doubts": ["Some of these results are doubtful; see the notes after them."], "r²SCAN+rVV10": {"top_eV": -1.89, "reaction_energy_eV": -2.73}, "notes_on_the_results": {"doubts": ["At 250 °C its product mostly falls back.", "Its saddle is very loose, or another motion's."]}}], "notes_on_the_results": {"doubts": ["The program warned of the electronic state or energy of the bound molecule (unconfirmed nonmagnetic state)."]}}, "HfO₂": {"cell": "2.39 nm², 210 atoms before the gas, 1×1 k-points and 540 eV", "whole_molecule": {"held_by": "2 bonds between its Hf and the face's O, 1 bond between its O and the face's Hf and 3 hydrogen bonds between its O and the face's H", "shortest_distances_Å": {"its Hf to the face's O": 2.16, "its O to the face's Hf": 2.27, "its O to the face's H": 1.61}, "its_most_stretched_bond": "Hf–O, by 17%", "bader_charge_of_the_bound_molecule_e": 0.02, "binding_energy_eV": {"r²SCAN+rVV10": -2.5, "rev-vdW-DF2": -1.85, "optB88-vdW": -2.44, "HSE06-D3(BJ)": -2.52, "ωB97M-V": -2.71, "spread": "0.86 eV (34%)"}, "vibrations": "calculated", "desorption": {"log10_prefactor_per_second_at_250_C": 25.4, "log10_rate_constant_per_second": {"r²SCAN+rVV10": [-3.1, 2.4, 6.1], "rev-vdW-DF2": [4.8, 8.7, 11.4], "optB88-vdW": [-2.4, 3.0, 6.5], "HSE06-D3(BJ)": [-3.2, 2.3, 6.0], "ωB97M-V": [-5.5, 0.4, 4.4], "spread": [10.3, 8.3, 7.0]}}}, "fastest_reaction_by_r²SCAN+rVV10_at_250_C": {"equation": "O–H* + Hf(OtBu)₄ → O–Hf(OtBu)₃* + tBuOH", "sort": "exchange of its OtBu with the face's O–H", "lengths_at_its_top_Å": {"O–H, parting": 1.21, "H–O, forming": 1.22, "Hf–O, forming": 2.18}, "barrier_eV": {"r²SCAN+rVV10": 0.43, "rev-vdW-DF2": 0.34, "optB88-vdW": 0.39, "HSE06-D3(BJ)": 0.38, "ωB97M-V": 0.58, "spread": "0.24 eV (56%)"}, "top_eV": {"r²SCAN+rVV10": -2.08, "rev-vdW-DF2": -1.5, "optB88-vdW": -2.05, "HSE06-D3(BJ)": -2.13, "ωB97M-V": -2.12, "spread": "0.63 eV (30%)"}, "reaction_energy_with_the_by_product_in_the_gas_eV": {"r²SCAN+rVV10": -1.41, "rev-vdW-DF2": -1.07, "optB88-vdW": -1.36, "HSE06-D3(BJ)": -1.52, "ωB97M-V": -1.38, "spread": "0.45 eV (32%)"}, "desorption_barrier_of_the_by_product_eV": {"r²SCAN+rVV10": 0.82, "rev-vdW-DF2": 0.6, "optB88-vdW": 0.87, "HSE06-D3(BJ)": 0.81, "ωB97M-V": 0.93, "spread": "0.33 eV (40%)"}, "vibrations": "calculated", "log10_prefactor_per_second_at_250_C": 13.3, "notes_on_the_results": {"doubts": ["A neighbouring proton served, and at the path's end its group hasn't got the reacting group's own in return."]}}, "log10_rate_of_the_fastest_reaction_per_site_per_second": {"r²SCAN+rVV10": [4.1, 4.0, 4.0], "rev-vdW-DF2": [4.1, 4.0, 3.7], "optB88-vdW": [4.1, 4.0, 4.0], "HSE06-D3(BJ)": [4.1, 4.0, 4.0], "ωB97M-V": [4.1, 4.0, 4.0], "spread": [0.0, 0.0, 0.3]}, "other_reactions": [{"equation": "Hf(OtBu)₄ → Hf(OtBu)₃* + OtBu*", "doubts": ["Its top is the highest structure on the lowest way through all that DFT's search calculated, and may be no true saddle.", "Some of these results are doubtful; see the notes after them."], "r²SCAN+rVV10": {"top_eV": -1.57, "reaction_energy_eV": -1.97}, "notes_on_the_results": {"doubts": ["At 250 °C its product mostly falls back.", "Its reaction energy is that of a lower form of the product, to which no way was calculated."]}}]}}, "comparison": {"about": "These are calculated steps on ideal slabs, and no forecast of whether or where a film grows, even where the methods agree. A rule that we built on such steps called 22 of 50 published cases of selective deposition rightly (44%), where always saying “no selectivity” gets 25. What follows comes from the same states as the rates above. The precursor's uptake is how often an empty site gains it for at least a second. Where the bound molecule stays that long, every collision is assumed to count, less any that a calculated saddle before that state turns back. Otherwise it's the collisions times the chance of its likeliest reaction that leaves its central atom there. It has a range where a product can fall back or carry that atom off, or where the whole molecule, if it ignored its neighbours, would fill most sites but leaves within a second, as the further step that uses that state up takes a second or no time. Where r²SCAN+rVV10 has a by-product leave within that second, its calculated exit is the further step, and gives no range.", "log10_of_the_precursor's_uptake_on_Pt(111)_over_that_on_HfO₂": {"r²SCAN+rVV10": [0.0, 0.0, 0.0], "rev-vdW-DF2": [0.0, 0.0, 0.3], "optB88-vdW": [0.0, 0.0, 0.0], "spread": [0.0, 0.0, 0.3]}, "at_250_C": "By r²SCAN+rVV10, on Pt(111) the precursor binds by 2.8 eV and stays, and is assumed to be taken up at every collision, which is an upper limit, as any barrier on its way in is left out. On HfO₂ the precursor is taken up by reacting (O–H* + Hf(OtBu)₄ → O–Hf(OtBu)₃* + tBuOH), at about 10^4 s⁻¹. Its calculated uptake is within tenfold on the two by all 3 methods. It's over 1 s⁻¹ on both by all 3 methods."}, "run_times": {"about": "Measured hours of all the calculations that this pair draws on, most of which other records share. A card is a GPU.", "programs": ["dft", "dft", "PET-MAD-S 1.6.0", "dft-python", "simple-dftd3 1.7"], "r²SCAN+rVV10": {"core_hours": 3516.83}, "rev-vdW-DF2": {"core_hours": 92.26}, "optB88-vdW": {"core_hours": 102.63}, "HSE06-D3(BJ)": {"core_hours": 0.1, "card_hours": 0.17}, "ωB97M-V": {"core_hours": 0.22, "card_hours": 0.57}, "searches, and other runs": {"core_hours": 478.72, "card_hours": 0.13}}}